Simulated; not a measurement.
{"formula": "SrPt3O4", "space_group": "Pm-3n", "property": "orbital make-up of the electronic states", "method": {"name": "r²SCAN, with Löwdin's projections of the states", "program": "our DFT code", "known_error": "In our tests on 61 crystals, our DFT code and VASP agreed within 0.05 eV on a centre and 1 point on a share nine times in ten, but another choice of orbitals often changes a share by 10 to 60% of itself, and typically moves a centre by 0.1 eV, or by 0.3 for an early metal's d and 0.7 for a metal's p."}, "notes": ["Our DFT code projects the states on free atoms' orbitals, made orthogonal by Löwdin's method, and our own script averages over energy, so counts and shares are approximate.", "A shell's centre is the mean energy of the middle 80% of its filled states, over all its element's atoms, and its marks are the means around their 10% and 90% points. Its count includes its share of the bonds, so a formally empty shell has one too.", "What a shell has below the lowest energy that is counted, as in the 2s bands of N, O and F, is left out, so its count can be short.", "Energies are from the Fermi level, and states are counted down to −12 eV. A shell may have gaps between its marks, so its centre is a mean and needn't be a level. Weight in a distant band can pull a mark far out, and the centre too.", "Densities of states are of both spins, and are converged to about 5%, except beside narrow peaks and in dips. Those at the Fermi level are averaged over about 0.1 eV, so beside a steep edge they take in its tail.", "The rest of the states lies in shells that aren't named, such as most elements' outer s, or in no orbital, as between the atoms. Most metals' empty p shells aren't projected on, so their neighbours' counts and shares take in part of that weight.", "The empty d shell of Sr is projected on for the shares, and not for the counts.", "The d shell of Sr is wide enough to take in part of the neighbours' states, so its weight at the Fermi level can be too high.", "These states are calculated without spin–orbit coupling, which would split Pt 5d."], "caution": "The crystal's structure or ground state is in some doubt; see the notes after the results.", "structure": {"cell": {"a": 5.872}, "sites": [["Sr", "2a", 0, 0, 0], ["Pt", "6c", 0.25, 0, 0.5], ["O", "8e", 0.25, 0.25, 0.25]], "relaxed_in": "r²SCAN", "starting_structure": "a calculated one from the Materials Project"}, "values": {"filled_shells": {"Pt 5d": {"electrons_per_atom": 8.4, "centre_eV": -3.55, "lower_mark_eV": -7.3, "upper_mark_eV": -1.5}, "O 2p": {"electrons_per_atom": 5.0, "centre_eV": -5.88, "lower_mark_eV": -8.2, "upper_mark_eV": -2.2}}, "states_at_the_fermi_level_per_eV_per_atom": 0.13, "mean_states_per_eV_per_atom_in_ranges_from_the_fermi_level": {"−1.5 to 0 eV": 0.25, "−0.3 to 0 eV": 0.17, "0 to 0.3 eV": 0.15, "0 to 1.5 eV": 0.27}, "shares_at_the_fermi_level_percent": {"Pt 5d": 78, "O 2p": 13, "Sr 4d": 1, "the rest": 8}, "states_at_the_fermi_level_per_eV_per_atom_of_its_element": {"Sr 4d": 0.008, "Pt 5d": 0.28, "O 2p": 0.035}}, "ground_state": {"method": "r²SCAN", "program": "our DFT code", "energy_above_hull_meV_per_atom": 54, "magnetic_order": "none"}, "notes_on_the_results": {"notes": ["Within 1.5 eV of the Fermi level the density of states, per eV and atom and averaged over about 0.1 eV, is highest (0.80) at the lower end of that range. Within 1.5 eV of the Fermi level it is lowest (0.11) at −0.05 eV.", "The remaining notes are on the crystal's structure and ground state.", "The ground state's bands, in r²SCAN, touch or overlap only slightly, and that functional can close a real gap."]}, "run_times": {"this_property": ["Our DFT code, r²SCAN single point with density of states, 2 runs (16 atoms, 6×6×6 k-mesh, 11×11×11 k-mesh for the density of states): 11 to 13 s each on 16 vCPUs (Intel Xeon).", "Of these, the runs added for the analysis of the shells (methods run: r²SCAN) used 2.9 vCPU-minutes.", "Of these, the runs added for the analysis of the Fermi level (methods run: r²SCAN) used 3.5 vCPU-minutes.", "A calculation may also rest on runs that weren't added for it."]}}